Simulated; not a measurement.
{"material": "amorphous SiO₂/largely crystalline HfO₂ with an oxide layer of 50% Lu and 50% Ti", "family": "dipole layers between amorphous silica and largely crystalline hafnia", "design": {"dopant": "Lu", "codopant": "Ti", "share": 50}, "added_cations_1e14_per_cm2": {"Lu": 3.63, "Ti": 3.63}, "method": "Learned potentials made this structure. NEP89 quenched the two films, and PET-MAD relaxed them, and then, with every mass set to 25 u, melted the middle of the stack at 5000 K, held it at 3200 K for 4.5 ps, cooled it to 1400 K in 9 ps and then to 100 K, and relaxed it. r²SCAN at 500 eV (PAW, Γ point, dipole correction) then relaxed it for up to 12 steps, towards 0.12 eV/Å. Atoms tagged 0 stayed where the potentials put them, and those tagged 2 moved as one body. The undoped stacks' and crystalline oxides' values were calculated beforehand in the DFT code, with the same PAW files. A threshold shift is the vacuum step of a blank, which is the same stack with a layer of HfO₂, less this stack's.", "check_against_measurements": "This method missed its check: for six elements, differences between mean shifts were 0.32 V off, where 0.25 was allowed and predicting no change gives 0.44. That supports a large change's direction, and not its size. The other quantities are unchecked. No measured shift was compared for Lu. Measured with Ti alone, in other stacks: about +0.25 V for 1 nm of its oxide (Maeng et al., Applied Physics Letters 96, 082905, 2010).", "limits": "There is no silicon channel, gate metal or fixed charge, and the layer was put at the interface by hand. The potentials have no explicit long-range electrostatics. PET-MAD's energies favour large dipoles more than r²SCAN's do, so it probably exaggerates differences between layers. The slab's free faces can set its gap. The melt's height is fixed by an assumed volume for each oxide, which the added thickness mostly repeats.", "note": "This is one small glass. Its step scatters from glass to glass by 0.6 to 1.2 V, depending on the layer, so only the mean of many is a prediction. A state's shares are as the DFT code divides it among the atoms, and another division would give other shares.", "zero_of_the_shifts": "The blank only adds HfO₂ to HfO₂, which should shift nothing, yet its vacuum step lies 0.26 ± 0.05 V from that of the stack with no layer, for an unknown cause. So the zero of these shifts is unsure by about that much, and those from the blank were mostly more negative than the measured ones. This layer's mean shift is negative from the blank and positive from the stack with no layer, so the calculation doesn't show which way it moves a threshold.", "threshold_shift_of_all_cells_V": {"mean": -0.128, "standard_error": 0.069, "cells": 127, "mean_from_the_stack_with_no_layer": 0.135}, "r2SCAN": {"vacuum_step_hafnia_less_silica_eV": -0.855, "slab_gap_eV": 3.457, "highest_filled_state_shares": {"Si": 0.0, "O": 0.95, "Hf": 0.05, "Ti": 0.0, "Lu": 0.0}, "lowest_empty_state_shares": {"Si": 0.01, "O": 0.24, "Hf": 0.02, "Ti": 0.72, "Lu": 0.02}, "threshold_shift_V": -0.412, "largest_force_left_eV_per_angstrom": 0.104, "dopants": {"Lu": {"effective_coordination_number": 4.95, "oxygen_bond_angstrom": 2.202, "share_of_its_oxygens_on_Si": 0.55, "share_of_its_oxygens_on_Hf": 0.36}, "Ti": {"effective_coordination_number": 3.95, "oxygen_bond_angstrom": 1.837, "share_of_its_oxygens_on_Si": 0.6, "share_of_its_oxygens_on_Hf": 0.2}}, "Si_O_Si_bridges": 39, "oxygens_on_one_Si": 18, "O_O_bonds": 0}, "structure_from_the_learned_potentials": {"cell_angstrom": [10.5, 10.5, 29.0], "elements": "Si O Si O O O O O O Si O O Si O O O Si O O O Si O O O Si O O O O O Si O Si Si Si Si Si Si O O O O O Si Si O O O Si O O Si O Si Si O O Si O Si O O O O Si O O O O O Si O O O O Hf O O O O Hf O O Hf O Hf Hf O O O O O Hf O Hf O Hf O Hf Hf Hf O Hf O Hf O Hf O Hf O O Hf O O Hf O Hf O O O O O O Hf Hf Hf Hf O O O O Hf O O O O O O O O O Hf O O O O O Ti O O O O Lu Ti O O O Lu O Ti O Ti Lu Lu O O", "tags": "1101011001111011100000001111101011110001110010010010100110011011100100011222211212221212111121121112121222112221121122111211122112222222111122121111111111111111111111", "positions_angstrom": [[8.579, 1.573, 14.323], [7.455, 1.55, 13.03], [9.562, 9.841, 6.495], [1.12, 5.11, 13.786], [8.583, 8.67, 5.887], [3.158, 0.297, 9.93], [3.574, 8.534, 16.4], [3.155, 3.699, 8.05], [9.185, 4.072, 5.79], [4.235, 2.761, 15.119], [0.763, 7.7, 16.235], [9.265, 0.548, 11.37], [8.214, 7.868, 9.48], [2.905, 9.26, 7.782], [3.647, 5.721, 9.94], [5.474, 3.592, 9.549], [2.348, 9.553, 9.324], [1.441, 1.63, 7.486], [7.373, 2.01, 5.969], [2.531, 6.176, 7.5], [7.741, 3.559, 6.421], [5.068, 5.57, 7.78], [2.299, 7.861, 5.559], [6.284, 1.317, 8.241], [1.782, 5.45, 12.317], [1.7, 2.602, 9.786], [8.923, 9.286, 9.65], [3.988, 2.175, 11.305], [6.684, 10.046, 11.519], [8.574, 0.166, 7.512], [6.321, 8.466, 11.802], [7.752, 3.458, 8.077], [2.296, 7.79, 15.676], [6.686, 2.66, 9.095], [3.549, 7.173, 10.878], [7.675, 0.843, 11.548], [7.122, 0.737, 6.985], [2.515, 6.272, 5.882], [0.587, 4.054, 7.505], [1.977, 9.041, 14.606], [2.902, 6.648, 12.263], [2.494, 4.086, 11.913], [2.121, 0.061, 5.581], [1.067, 1.28, 5.917], [1.946, 4.884, 15.19], [4.037, 5.784, 5.405], [10.129, 0.573, 5.582], [0.822, 9.98, 9.729], [3.575, 5.255, 8.334], [0.416, 9.106, 7.006], [1.0, 4.226, 16.25], [7.108, 8.424, 6.586], [9.566, 2.704, 13.726], [5.492, 5.781, 6.219], [1.964, 9.177, 6.456], [7.412, 7.628, 10.918], [4.9, 7.989, 11.165], [1.657, 3.068, 8.222], [7.347, 8.009, 8.145], [2.555, 1.558, 10.796], [9.264, 6.686, 9.686], [6.373, 9.893, 6.426], [5.412, 4.623, 12.091], [1.632, 1.218, 12.064], [10.05, 9.758, 10.708], [0.985, 2.749, 5.208], [1.237, 5.369, 5.334], [7.314, 2.1, 10.544], [6.233, 7.219, 5.953], [6.572, 4.59, 5.893], [0.334, 4.105, 5.905], [2.788, 6.258, 15.375], [2.212, 3.854, 18.735], [2.42, 8.154, 21.972], [0.657, 3.221, 23.787], [4.169, 7.041, 22.259], [5.914, 5.634, 21.773], [1.746, 9.7, 17.799], [4.05, 1.529, 20.121], [7.673, 0.414, 23.724], [5.922, 0.176, 19.596], [4.165, 3.225, 23.785], [0.663, 0.412, 23.73], [4.162, 1.79, 22.26], [7.795, 2.366, 15.58], [0.669, 7.038, 22.265], [9.456, 0.1, 19.601], [7.661, 3.224, 23.783], [4.453, 4.356, 19.611], [7.654, 7.858, 16.078], [9.099, 7.219, 13.683], [9.694, 3.913, 18.622], [9.411, 4.373, 23.36], [7.601, 4.27, 20.034], [6.055, 5.539, 19.642], [2.407, 0.377, 21.775], [0.535, 8.004, 18.299], [4.266, 6.821, 20.118], [9.296, 5.513, 19.681], [2.411, 4.373, 23.36], [2.244, 0.152, 19.604], [5.913, 2.905, 21.965], [4.332, 8.079, 18.276], [4.161, 5.664, 23.726], [0.659, 1.787, 22.258], [4.175, 8.473, 23.787], [7.682, 8.156, 18.177], [0.642, 9.322, 19.968], [5.914, 4.374, 23.354], [7.668, 8.473, 23.785], [5.919, 8.157, 21.964], [2.49, 0.118, 16.075], [4.677, 3.409, 16.567], [9.412, 5.633, 21.779], [2.592, 5.557, 19.663], [5.571, 3.141, 14.323], [9.422, 9.626, 23.356], [9.422, 8.155, 21.972], [9.32, 1.445, 18.066], [0.56, 5.905, 11.414], [7.65, 9.546, 19.778], [0.674, 8.47, 23.792], [7.183, 5.15, 14.739], [7.909, 2.779, 18.627], [4.082, 2.753, 18.492], [7.664, 1.789, 22.254], [5.922, 9.623, 23.355], [7.658, 6.873, 20.075], [5.942, 9.38, 17.976], [5.916, 0.381, 21.773], [7.66, 5.666, 23.732], [7.669, 7.04, 22.259], [4.165, 0.414, 23.728], [2.41, 2.901, 21.975], [9.417, 0.38, 21.769], [2.405, 5.629, 21.777], [0.671, 6.442, 20.025], [2.49, 6.991, 18.267], [5.914, 6.82, 18.087], [10.274, 8.699, 11.921], [0.663, 5.662, 23.737], [2.42, 9.623, 23.36], [7.737, 1.505, 20.179], [9.411, 2.908, 21.967], [6.43, 8.008, 13.34], [5.972, 1.802, 18.356], [6.902, 4.296, 17.575], [4.284, 3.925, 11.013], [0.702, 1.469, 20.001], [1.109, 1.311, 15.445], [2.584, 8.128, 10.056], [4.047, 9.553, 19.623], [10.312, 8.942, 14.122], [7.514, 7.06, 14.542], [3.919, 1.202, 15.193], [9.421, 9.264, 18.01], [2.926, 3.622, 14.643], [1.135, 2.503, 13.608], [9.328, 6.773, 18.154], [9.39, 6.564, 11.583], [2.67, 1.431, 17.81], [6.629, 3.784, 15.869], [0.681, 2.677, 17.686], [7.173, 3.828, 12.831], [8.46, 5.164, 11.962], [9.116, 0.087, 14.518]]}, "structure_after_r2SCAN": {"cell_angstrom": [10.5, 10.5, 29.0], "elements": "Si O Si O O O O O O Si O O Si O O O Si O O O Si O O O Si O O O O O Si O Si Si Si Si Si Si O O O O O Si Si O O O Si O O Si O Si Si O O Si O Si O O O O Si O O O O O Si O O O O Hf O O O O Hf O O Hf O Hf Hf O O O O O Hf O Hf O Hf O Hf Hf Hf O Hf O Hf O Hf O Hf O O Hf O O Hf O Hf O O O O O O Hf Hf Hf Hf O O O O Hf O O O O O O O O O Hf O O O O O Ti O O O O Lu Ti O O O Lu O Ti O Ti Lu Lu O O", "tags": "1101011001111011100000001111101011110001110010010010100110011011100100011222211212221212111121121112121222112221121122111211122112222222111122121111111111111111111111", "positions_angstrom": [[8.812, 1.502, 14.235], [7.648, 1.443, 12.988], [9.562, 9.841, 6.495], [1.315, 5.115, 13.706], [8.583, 8.67, 5.887], [3.277, 0.327, 9.873], [3.971, 8.485, 16.058], [3.155, 3.699, 8.05], [9.185, 4.072, 5.79], [4.516, 2.704, 14.859], [1.155, 7.524, 15.916], [9.347, 0.574, 11.19], [8.327, 7.83, 9.39], [2.905, 9.26, 7.782], [3.701, 5.746, 9.917], [5.482, 3.595, 9.482], [2.439, 9.579, 9.321], [1.441, 1.63, 7.486], [7.373, 2.01, 5.969], [2.531, 6.176, 7.5], [7.741, 3.559, 6.421], [5.068, 5.57, 7.78], [2.299, 7.861, 5.559], [6.284, 1.317, 8.241], [1.915, 5.472, 12.222], [1.738, 2.582, 9.777], [9.074, 9.221, 9.56], [4.084, 2.184, 11.292], [6.804, 10.002, 11.42], [8.574, 0.166, 7.512], [6.474, 8.419, 11.721], [7.752, 3.458, 8.077], [2.684, 7.743, 15.353], [6.696, 2.656, 9.08], [3.669, 7.19, 10.844], [7.777, 0.805, 11.475], [7.122, 0.737, 6.985], [2.515, 6.272, 5.882], [0.587, 4.054, 7.505], [2.237, 9.018, 14.354], [3.047, 6.659, 12.235], [2.58, 4.093, 11.793], [2.121, 0.061, 5.581], [1.067, 1.28, 5.917], [2.312, 4.881, 15.002], [4.037, 5.784, 5.405], [10.129, 0.573, 5.582], [0.924, 10.025, 9.677], [3.575, 5.255, 8.334], [0.416, 9.106, 7.006], [1.473, 4.241, 16.146], [7.108, 8.424, 6.586], [9.738, 2.674, 13.627], [5.492, 5.781, 6.219], [1.964, 9.177, 6.456], [7.578, 7.578, 10.854], [5.057, 7.952, 11.084], [1.657, 3.068, 8.222], [7.347, 8.009, 8.145], [2.657, 1.564, 10.752], [9.362, 6.629, 9.508], [6.373, 9.893, 6.426], [5.567, 4.636, 12.001], [1.755, 1.187, 12.02], [10.157, 9.754, 10.639], [0.985, 2.749, 5.208], [1.237, 5.369, 5.334], [7.321, 2.125, 10.561], [6.233, 7.219, 5.953], [6.572, 4.59, 5.893], [0.334, 4.105, 5.905], [3.225, 6.222, 15.048], [2.659, 3.652, 18.513], [2.903, 7.946, 21.623], [1.14, 3.013, 23.438], [4.652, 6.832, 21.91], [6.398, 5.426, 21.424], [2.11, 9.555, 17.46], [4.54, 1.318, 19.807], [8.156, 0.206, 23.375], [6.369, 0.003, 19.248], [4.648, 3.017, 23.436], [1.146, 0.204, 23.381], [4.646, 1.582, 21.912], [8.055, 2.262, 15.539], [1.152, 6.83, 21.916], [9.914, -0.069, 19.26], [8.144, 3.015, 23.434], [4.901, 4.195, 19.339], [8.208, 7.824, 15.75], [9.289, 7.058, 13.375], [10.082, 3.755, 18.202], [9.894, 4.165, 23.011], [8.074, 4.069, 19.696], [6.529, 5.343, 19.258], [2.89, 0.169, 21.426], [0.982, 7.806, 17.998], [4.748, 6.661, 19.742], [9.752, 5.314, 19.332], [2.894, 4.164, 23.011], [2.69, -0.052, 19.275], [6.396, 2.697, 21.616], [4.79, 7.917, 17.909], [4.644, 5.456, 23.378], [1.142, 1.579, 21.909], [4.658, 8.265, 23.438], [8.142, 8.002, 17.89], [1.11, 9.124, 19.655], [6.397, 4.166, 23.005], [8.152, 8.265, 23.436], [6.402, 7.949, 21.615], [2.821, 0.052, 15.787], [4.968, 3.321, 16.318], [9.895, 5.425, 21.43], [3.068, 5.399, 19.327], [5.879, 3.069, 14.108], [9.905, 9.418, 23.007], [9.906, 7.947, 21.623], [9.77, 1.263, 17.733], [0.735, 5.949, 11.283], [8.105, 9.364, 19.459], [1.157, 8.262, 23.444], [7.462, 5.055, 14.527], [8.33, 2.59, 18.251], [4.512, 2.591, 18.244], [8.147, 1.581, 21.905], [6.405, 9.414, 23.006], [8.116, 6.674, 19.721], [6.41, 9.222, 17.638], [6.399, 0.172, 21.424], [8.143, 5.458, 23.383], [8.152, 6.832, 21.91], [4.649, 0.206, 23.38], [2.893, 2.693, 21.626], [9.9, 0.172, 21.42], [2.888, 5.421, 21.428], [1.138, 6.256, 19.677], [2.948, 6.83, 17.906], [6.378, 6.674, 17.703], [10.406, 8.743, 11.865], [1.146, 5.454, 23.388], [2.903, 9.415, 23.012], [8.206, 1.322, 19.811], [9.894, 2.7, 21.618], [6.611, 7.968, 13.254], [6.396, 1.633, 18.02], [7.166, 4.194, 17.386], [4.376, 3.937, 10.984], [1.163, 1.29, 19.656], [1.44, 1.349, 15.338], [2.697, 8.178, 10.08], [4.488, 9.372, 19.249], [10.48, 8.774, 14.083], [7.767, 6.944, 14.323], [4.215, 1.146, 14.869], [9.881, 9.084, 17.694], [3.236, 3.605, 14.385], [1.318, 2.538, 13.509], [9.778, 6.597, 17.825], [9.51, 6.466, 11.404], [3.139, 1.248, 17.535], [6.897, 3.714, 15.674], [1.132, 2.514, 17.403], [7.35, 3.711, 12.583], [8.662, 4.998, 11.681], [9.416, 0.042, 14.407]]}, "run_times": ["melt and quench of 2 cells with the learned potential PET-MAD, 64 runs (166 atoms): 2,174 to 5,168 s each on 4 vCPUs (AMD EPYC, Intel Xeon).", "r²SCAN relaxation, 128 runs (166 atoms): 127 to 1,199 s each on 16 vCPUs (AMD EPYC, Intel Xeon).", "HSE06 single point, 3 runs (166 atoms): 508 to 997 s each on 16 vCPUs (AMD EPYC, Intel Xeon)."]}